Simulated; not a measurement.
{"formula": "Ba6Sr5Mg", "space_group": "Immm", "property": "magnetic moments under pressure", "method": {"name": "r²SCAN, from cells of slightly less and more volume with the shape and atoms relaxed, at 0 K", "program": "dft", "known_error": "In our tests of r²SCAN on three strongly magnetic metals, the net moment's fall with pressure was within 12% of the measured one in two of them, but three times too small in YFe₂, and in 29 crystals whose d ln m/d ln V was 1 or more, another meta-GGA found no magnetic order in half, and typically differed by a factor of two in the rest."}, "caution": "Some of these results are doubtful; see the notes after them.", "values": {"log_moment_slope_with_log_volume": -0.06, "hydrostatic_bulk_modulus_GPa": 10.6}, "structure": {"cell": {"a": 6.911, "b": 9.58, "c": 21.082}, "sites": [["Ba", "4g", 0, 0.2749, 0], ["Ba", "8l", 0, 0.2361, 0.3473], ["Sr", "2b", 0, 0.5, 0.5], ["Sr", "4i", 0, 0, 0.1679], ["Sr", "4j", 0.5, 0, 0.3155], ["Mg", "2c", 0.5, 0.5, 0]], "relaxed_in": "r²SCAN", "starting_structure": "a calculated one from the Alexandria database"}, "ground_state": {"method": "r²SCAN", "program": "dft", "energy_above_hull_meV_per_atom": 29, "magnetic_order": "ferromagnetic", "kind_of_order_is_decided_in_this_method": false}, "notes_on_the_results": {"notes": ["With 2% less and more volume (steps of 0.02 in ln V), and the shape and atoms relaxed, in the same magnetic order, the pressure changes by +0.22 and −0.21 GPa, which is a bulk modulus of 10.6 GPa. Each 1% of volume changes a by 0.35%, b by 0.32% and c by 0.32%.", "The integral of the spin density's size, which is 0.53 μB per atom, changes by +0.10% when squeezed and by −0.15% when stretched, so d ln m/d ln V is −0.06. The net moment changes by +0.021 and −0.020 μB per formula unit.", "A small strain leads to a lower energy, so the structure may be unstable, and these results are for it with its symmetry kept.", "The remaining notes are on the crystal's structure and ground state.", "The crystal's relaxation moved far from the starting structure.", "DFT often gives a metal weak moments that the real one lacks, so this one's may not be real."]}, "run_times": {"this_property": ["r²SCAN relaxation in a fixed cell, 8 runs (12 atoms, 144 k-points, spin-polarised): from 79 s (2 steps) to 2.7 min (3 steps) on 16 vCPUs (Intel Xeon), summing to 16 min."]}}